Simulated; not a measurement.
{"formula": "FeRh4Ge2", "space_group": "R-3m", "property": "surface energy and work function", "of": {"face": "(0 1 -1 2)", "terminations": ["Fe, with 2 Rh at 0.85 Å beneath it as cut", "2 Rh, with 2 Ge at 0.85 Å beneath it as cut"]}, "method": {"name": "r²SCAN on a slab", "program": "dft", "known_error": "In our r²SCAN tests on four faces of Fe and Ni, work functions were 0.25 to 1.0 eV too low, and Fe's mean surface energy matched measurement; other magnets' are untested."}, "notes": ["The slab was started in the crystal's magnetic order, and no other was tried at the face.", "The surface stress is rough: in our test on one face of a metal, it went from 0.8 to 1.9 N/m with the mesh and the thickness.", "The moments are sizes, for each element's outermost atoms, however deep those lie. Each is within a sphere whose radius is about 0.4 of its atom's shortest bond, so a change in that bond at the face changes the value by that alone.", "The cut breaks 20.1 Rh–Rh (2.91 to 2.96 Å), 13.4 Fe–Rh (2.53 Å), 13.4 Rh–Ge (2.50 to 2.58 Å) and 10.1 Fe–Ge (2.99 Å) bonds per nm², for the two new faces together.", "The slab's two sides differ, so its energy and stress are their means, and any pair of numbers is in the order of the terminations.", "The slab is bare and stoichiometric. A learned potential (PET-OMat) chose its cut and starting positions, from which r²SCAN relaxed it, with its middle held. A reconstruction may have been missed, and no other thickness was tried.", "The remaining notes are on the crystal's structure and ground state.", "r²SCAN can give a metal moments that are too large, or that the real one lacks, and can choose the wrong order."], "structure": {"cell": {"a": 4.143, "c": 20.378}, "sites": [["Fe", "3a", 0, 0, 0], ["Rh", "6c", 0, 0, 0.1241], ["Rh", "6c", 0, 0, 0.3739], ["Ge", "6c", 0, 0, 0.2451]], "relaxed_in": "r²SCAN", "starting_structure": "a calculated one from the Alexandria database", "slab": {"atoms": 28, "thickness_A": 13.5, "surface_cell": {"a": 4.14, "b": 7.2, "gamma": 90.0}}}, "values": {"mean_surface_energy_J_per_m2": 1.9, "work_function_eV": [4.04, 4.6], "mean_tensile_surface_stress_averaged_over_directions_N_per_m": 1.5, "outer_atoms_move_out_from_slab_middle_A": [{"Fe": -0.04}, {"Rh": {"least": -0.25, "greatest": -0.12}}], "moment_within_spheres_of_topmost_atoms_μB": [{"Fe": 3.36, "Rh": 0.36}, {"Fe": 3.32, "Rh": 0.32}], "their_moment_within_spheres_in_the_crystal_μB": [{"Fe": 3.33, "Rh": 0.29}, {"Fe": 3.33, "Rh": 0.29}]}, "ground_state": {"method": "r²SCAN", "program": "dft", "energy_above_hull_meV_per_atom": 0, "magnetic_order": "ferromagnetic"}, "notes_on_the_results": {"notes": ["Another cut of this face gives 1.89 J/m²."]}, "run_times": {"this_property": ["The learned potential PET-OMat, first guess at the structure, which DFT may not use (7 atoms): 16 s on 4 vCPUs (AMD EPYC).", "The learned potential PET-OMat, screening and relaxations of candidate slabs, 3 runs (at most 96 atoms): from 28 s (1 face) to 3.1 min (14 faces) on 16 vCPUs, summing to 4.5 min.", "r²SCAN relaxation in a fixed cell, 4 runs (spin-polarised, cell with vacuum): from 23 s (14 atoms, 81 k-points, 4 steps) to 3.4 min (56 atoms, 25 k-points, 4 steps) on 16 vCPUs, summing to 7.0 min.", "r²SCAN single point, 8 runs (spin-polarised): from 19 s (14 atoms, 196 k-points, cell with vacuum) to 7.4 min (56 atoms, 56 k-points, cell with vacuum) on 16 vCPUs, summing to 22 min.", "Together these used 9.0 vCPU-hours.", "These runs were for 4 cuts of its faces together."]}}